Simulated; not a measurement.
{"formula": "Pd8Bi2P", "space_group": "Immm", "property": "relaxed structure and formation energy", "method": {"name": "r²SCAN", "program": "dft", "known_error": "On compounds other than oxides and halides in our tests, it missed measured formation enthalpies by 0.06 eV per atom and volumes by 1.6% on average. Its competing phases and elements may have used any of our builds. Put on one zero, their energies agreed within 0.13 meV per atom in nine of ten, but about one magnetic run in fifty ended in another state."}, "notes": ["A learned potential took the relaxation's first steps, and DFT finished it. No distortion of lower symmetry was looked for, except any that an order of spins or orbitals brings, so the crystal may be unstable against one.", "The values with spin–orbit coupling rest on a further run, with no atom moved. All the others leave it out. In our tests on four compounds of Pb, formation energies lay 0.12 eV per atom below measured enthalpies on average without the coupling, and 0.03 below with it.", "The hull is built from a list of measured and predicted phases of these elements, in the same method. Most of those were relaxed by a learned potential and then loosely by DFT, which in a few left the potential's cell as it was.", "In our tests the cohesive energies of 22 transition metals missed by 0.4 eV per atom on average, and a compound carries its elements' errors in proportion.", "Without spin–orbit coupling, which lowers free atoms of Tl, Pb, Bi and Po, the cohesive energy is too high.", "The states at the Fermi level are averaged over about 0.1 eV.", "A label such as Pd1 counts that element's sites, in the structure's order.", "Our list of phases has no other structure of this formula, so none was compared."], "structure": {"cell": {"a": 4.589, "b": 5.853, "c": 13.841}, "sites": [["Pd", "4g", 0, 0.2308, 0], ["Pd", "4i", 0, 0, 0.1957], ["Pd", "8l", 0, 0.2466, 0.3768], ["Bi", "4j", 0.5, 0, 0.3215], ["P", "2b", 0, 0.5, 0.5]], "relaxed_in": "r²SCAN", "before_relaxation": {"source": "a calculated one from the Alexandria database", "space_group": "Immm", "cell": {"a": 4.611, "b": 5.891, "c": 14.05}, "sites": [["Pd", "4g", 0, 0.2321, 0], ["Pd", "4i", 0, 0, 0.1951], ["Pd", "8l", 0, 0.2466, 0.3771], ["Bi", "4j", 0.5, 0, 0.3199], ["P", "2b", 0, 0.5, 0.5]]}}, "values": {"formation_energy_eV_per_atom": -0.306, "energy_above_hull_meV_per_atom": 43, "cohesive_energy_eV_per_atom": 4.01, "band_gap_eV": 0.0, "states_at_fermi_level_per_eV_per_atom": 0.37, "unenhanced_sommerfeld_coefficient_mJ_per_K2_per_mol_of_atoms": 0.88, "density_g_per_cm3": 11.62, "volume_Å3_per_atom": 16.9, "magnetic_order": "none", "formation_energy_with_spin_orbit_eV_per_atom": -0.264, "band_gap_with_spin_orbit_eV": 0.0, "states_at_fermi_level_with_spin_orbit_per_eV_per_atom": 0.38, "dimensions_of_bonding": 3, "is_polar": false, "nearest_neighbours_Å": {"Pd–P": 2.26, "Pd–Bi": 2.82}, "neighbours": {"Pd1": "2 P at 2.66 Å, 8 Pd at 2.70 to 3.15 Å and 2 Bi at 2.93 Å", "Pd2": "4 Bi (2 at 2.88 and 2 at 2.94 Å) and 8 Pd (2 at 2.89, 4 at 2.91 and 2 at 3.03 Å) [anticuboctahedron]", "Pd3": "1 P at 2.26 Å, 3 Bi (2 at 2.82 and 1 at 3.12 Å) and 7 Pd at 2.86 to 2.97 Å", "Bi": "12 Pd at 2.82 to 3.12 Å [anticuboctahedron]", "P": "8 Pd (4 at 2.26 and 4 at 2.66 Å) [distorted PPd₈ cube]"}, "lowest_mixture_of_other_formulas": [{"formula": "Pd21Bi2P6", "space_group": "Fm-3m", "share_of_atoms": 0.439, "formation_energy_eV_per_atom": -0.475, "structure_is_from": "Alexandria"}, {"formula": "Pd5Bi2", "space_group": "C2/m", "share_of_atoms": 0.318, "formation_energy_eV_per_atom": -0.256, "structure_is_from": "the Materials Project"}, {"formula": "Pd3Bi", "space_group": "Pmma", "share_of_atoms": 0.242, "formation_energy_eV_per_atom": -0.239, "structure_is_from": "the Materials Project"}], "energy_above_that_mixture_meV_per_atom": 43}, "notes_on_the_results": {"notes": ["The formation energy is relative to fcc Pd (ferromagnetic in r²SCAN, unlike the real metal; the moments lower that metal by about 10 meV per Pd atom), rhombohedral Bi and black P (measured enthalpies usually start from red P or else from white P, which lies higher).", "No lower state came from starting with parallel spins."]}, "run_times": {"relaxation_and_ground_state": ["The learned potential PET-MAD, first guess at the structure, which DFT may not use (11 atoms): 16 s on 4 vCPUs (AMD EPYC).", "r²SCAN single point, 5 runs (11 atoms): from 14 s (200 k-points, light settings) to 34 s (480 k-points) on 4 vCPUs (Intel Xeon), summing to 1.9 min.", "r²SCAN relaxation, 2 runs (11 atoms, 5 steps): 9 s (200 k-points) and 39 s (480 k-points) on 16 vCPUs.", "r²SCAN single point with band energies (11 atoms, 240 k-points, bands at 220 k-points): 16 s on 16 vCPUs (AMD EPYC).", "r²SCAN single point with density of states (11 atoms, 135 k-points, 1,080-point k-mesh for the density of states): 15 s on 16 vCPUs (AMD EPYC).", "r²SCAN+SOC single point with density of states (11 atoms, 135 k-points, 1,080-point k-mesh for the density of states): 51 s on 16 vCPUs (Intel Xeon).", "Together these used 43 vCPU-minutes."]}}